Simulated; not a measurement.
{"material": "amorphous Si₃₄N₂₈C₂₀H₁₈ at 2.262 g/cm³", "family": "covalent amorphous films", "design": {"base": "Si", "second": "H", "second_percent": 18, "third": "N", "third_percent": 28, "fourth": "C", "fourth_percent": 20, "packing": 83}, "nominal_atomic_percent": {"C": 20.0, "H": 18.0, "N": 28.0, "Si": 34.0}, "method": "One cell of this glass, which learned potentials quenched from the melt and DFT then relaxed. One cell's values scatter about the glass's. Springs hindered gas molecules from forming while it was hot, and where there is Si they also hinder any O from bonding to C or H. The density is an input. So fast a quench leaves far more dangling bonds than a real film has, and the composition may really crystallise or unmix. VASP then calculated the cells in r²SCAN+rVV10 at one k-point, without spin. A cell counts as relaxed if no force is over 0.15 eV/Å. A learned potential proposes how the ions follow a strain or a field, and directions in which it slides are pinned. That can leave one cell's modulus a fifth too high. The moduli are Voigt's averages, an upper bound. Neighbours are counted within 0.4 Å of the sum of their covalent radii but not across four-membered rings, and their means are over the atoms other than hydrogen. The mean bond length averages each kind of bond's median, and leaves out bonds to hydrogen. The formation energy is from the elements' crystals and molecules, whose runs had their own cutoff and k-meshes, with no correction. The electrons' responses are plain r²SCAN's. The spectrum is of independent electrons on a finer mesh, with the empty bands raised by HSE06's shift. The index is at 633 nm, from ε∞ in a finite field, with that spectrum's dispersion. A defect's absorption can pull a cell's index below √ε∞.", "check_against_measurements": {"summary": "Against measurements on deposited films, at their measured densities, this method's mean error, and its root-mean-square error in a change, were: Young's modulus 15% high and 31% (9 cases, and 4 with no value); index 31% high and 76% (10 cases, and 7 with no value); dielectric constant κ 4% low and 23% (13 cases, and 1 with no value). Over amorphous materials of all sorts, they were 1% high and 2% for 50 bond lengths, and 1% high and 13% for 53 coordination numbers. The index did no better than predicting no change. No formation energy or thermal conductivity was compared.", "properties": {"Young's modulus": {"bar": "missed, with an error in a change of 31%, against a bar of 22% and 143% for predicting no change", "least_change_taken_as_resolved": "37%"}, "dielectric constant κ": {"bar": "missed, with an error in a change of 23%, against a bar of 15% and 40% for predicting no change", "least_change_taken_as_resolved": "27%"}, "mean bond length": {"bar": "missed, with an error in a change of 2.7% among films, against a bar of 2% and 22% for predicting no change", "least_change_taken_as_resolved": "4%"}, "mean coordination number": {"bar": "missed, with an error in a change of 13% (15% among films), against a bar of 10% and 69% for predicting no change", "least_change_taken_as_resolved": "17%"}}, "failed": {"refractive index": "an error in a change of 76%, against a bar of 3.5% and 18% for predicting no change"}}, "atoms_in_the_cell": {"C": 23, "H": 20, "N": 32, "Si": 39}, "density_g_per_cm3": 2.262, "youngs_modulus_gpa": 145.411, "mean_coordination": 3.574, "mean_bond_length_angstrom": 1.823, "formation_energy_ev_per_atom": -0.404, "pressure_gpa": -7.307, "bulk_modulus_gpa": 77.917, "shear_modulus_gpa": 61.151, "failures": [], "structure_from_the_learned_potential": {"cubic_cell_side_angstrom": 11.054, "positions_angstrom": {"C": [[1.244, 0.463, 4.007], [0.414, 9.065, 1.966], [0.491, 10.428, 9.447], [8.651, 8.677, 0.013], [1.06, 1.994, 3.796], [8.787, 4.191, 10.026], [9.338, 7.15, 2.777], [7.162, 6.495, 10.921], [1.753, 6.174, 10.485], [7.04, 1.683, 9.369], [6.46, 3.499, 2.029], [3.389, 8.871, 0.556], [3.097, 4.066, 4.712], [10.279, 9.725, 4.922], [9.484, 0.293, 2.73], [6.502, 3.251, 0.706], [6.727, 8.532, 5.555], [1.945, 0.846, 6.972], [4.409, 7.045, 9.348], [0.362, 9.483, 6.0], [1.13, 5.685, 2.611], [1.588, 2.365, 6.783], [1.553, 7.399, 8.008]], "H": [[9.282, 4.376, 10.994], [0.273, 4.989, 2.56], [7.474, 10.946, 6.879], [4.574, 5.824, 1.639], [0.351, 2.193, 2.979], [7.959, 4.78, 4.144], [2.156, 2.471, 9.938], [10.709, 10.526, 8.731], [11.005, 9.75, 6.978], [7.149, 0.669, 8.959], [10.098, 1.125, 8.249], [4.053, 4.57, 4.495], [6.263, 2.727, 2.77], [5.973, 9.282, 5.25], [9.202, 6.111, 3.098], [4.443, 7.644, 4.176], [4.122, 8.713, 1.368], [4.654, 1.646, 6.809], [6.627, 4.505, 2.419], [6.901, 9.008, 2.9]], "N": [[0.438, 4.522, 8.547], [9.989, 6.802, 9.341], [5.819, 4.282, 9.171], [3.248, 4.816, 7.837], [3.382, 9.918, 8.944], [4.357, 8.044, 6.804], [8.573, 0.587, 3.613], [8.281, 5.101, 5.043], [3.637, 1.296, 2.856], [9.889, 1.959, 5.576], [7.424, 0.312, 0.699], [2.692, 3.281, 1.539], [9.886, 2.137, 8.273], [0.259, 4.53, 5.232], [7.794, 8.517, 4.884], [3.743, 5.94, 1.082], [4.539, 0.799, 0.071], [9.946, 1.604, 10.945], [7.355, 3.152, 6.983], [8.276, 0.437, 6.605], [6.839, 8.687, 1.938], [9.129, 5.138, 7.268], [1.799, 0.471, 0.727], [6.055, 5.769, 6.955], [4.607, 2.553, 7.277], [5.849, 9.393, 10.44], [1.379, 1.938, 9.544], [0.366, 9.15, 10.2], [3.085, 9.802, 4.874], [2.084, 7.028, 5.193], [10.36, 7.027, 5.566], [7.111, 7.809, 8.501]], "Si": [[9.174, 0.429, 0.915], [8.709, 2.09, 6.814], [10.262, 9.438, 0.454], [1.73, 10.714, 5.634], [2.28, 5.047, 1.165], [6.125, 7.528, 7.009], [2.87, 10.8, 3.385], [2.7, 2.75, 3.298], [6.013, 7.74, 9.872], [3.239, 1.515, 1.157], [7.114, 9.686, 0.534], [0.09, 7.293, 2.344], [2.076, 9.841, 1.445], [3.346, 7.076, 10.916], [8.008, 7.529, 1.363], [10.986, 10.366, 3.328], [0.532, 7.527, 9.603], [8.883, 2.378, 9.782], [3.523, 8.13, 5.219], [0.809, 7.685, 6.224], [2.054, 11.02, 8.511], [9.869, 5.394, 5.708], [3.188, 3.442, 6.678], [6.104, 2.861, 8.184], [7.535, 4.836, 6.586], [8.419, 7.436, 9.726], [0.519, 0.865, 10.639], [0.373, 2.743, 5.334], [9.381, 8.096, 4.578], [9.235, 0.276, 5.18], [6.263, 1.479, 0.023], [1.689, 5.413, 4.504], [1.866, 5.579, 8.652], [9.851, 5.161, 8.795], [3.383, 8.214, 8.232], [4.845, 5.44, 8.317], [0.591, 2.841, 8.244], [4.266, 10.12, 10.497], [6.962, 4.634, 10.495]]}}, "structure_relaxed_by_dft": {"cubic_cell_side_angstrom": 11.054, "positions_angstrom": {"C": [[1.268, 0.486, 4.024], [0.4, 9.141, 2.043], [0.492, 10.414, 9.462], [8.631, 8.719, 0.049], [1.077, 2.012, 3.789], [8.783, 4.186, 10.008], [9.354, 7.166, 2.765], [7.17, 6.511, 10.918], [1.834, 6.043, 10.484], [7.042, 1.683, 9.365], [6.444, 3.514, 2.018], [3.36, 8.855, 0.563], [3.116, 4.076, 4.693], [10.29, 9.718, 4.952], [9.469, 0.345, 2.764], [6.485, 3.268, 0.698], [6.759, 8.532, 5.537], [1.964, 0.849, 6.993], [4.419, 7.035, 9.352], [0.363, 9.476, 6.031], [1.14, 5.645, 2.565], [1.597, 2.364, 6.78], [1.553, 7.388, 8.08]], "H": [[9.286, 4.376, 10.976], [0.299, 4.921, 2.529], [7.471, 10.968, 6.899], [4.549, 5.952, 1.778], [0.36, 2.202, 2.973], [7.921, 4.998, 4.116], [2.066, 2.528, 9.99], [10.71, 10.478, 8.739], [10.994, 9.718, 7.016], [7.145, 0.662, 8.968], [10.103, 1.12, 8.228], [4.063, 4.603, 4.478], [6.217, 2.752, 2.766], [5.991, 9.284, 5.243], [9.272, 6.106, 3.043], [4.458, 7.591, 4.185], [4.075, 8.708, 1.395], [4.716, 1.69, 6.71], [6.633, 4.519, 2.412], [6.658, 8.971, 2.907]], "N": [[0.436, 4.529, 8.535], [9.976, 6.793, 9.356], [5.816, 4.279, 9.164], [3.262, 4.814, 7.821], [3.359, 9.91, 8.957], [4.36, 8.05, 6.809], [8.527, 0.541, 3.633], [8.28, 5.121, 5.047], [3.634, 1.275, 2.851], [9.893, 1.939, 5.567], [7.417, 0.324, 0.697], [2.725, 3.248, 1.511], [9.889, 2.132, 8.26], [0.256, 4.526, 5.221], [7.814, 8.504, 4.849], [3.788, 5.93, 1.115], [4.538, 0.789, 0.08], [9.922, 1.579, 10.932], [7.363, 3.162, 6.98], [8.278, 0.449, 6.62], [6.848, 8.726, 1.946], [9.142, 5.116, 7.254], [1.8, 0.476, 0.713], [6.065, 5.783, 6.964], [4.633, 2.571, 7.224], [5.836, 9.403, 10.439], [1.349, 1.946, 9.551], [0.4, 9.151, 10.245], [3.06, 9.767, 4.837], [2.089, 7.005, 5.224], [10.375, 7.03, 5.579], [7.115, 7.818, 8.513]], "Si": [[9.168, 0.415, 0.926], [8.714, 2.103, 6.805], [10.32, 9.383, 0.504], [1.737, 10.72, 5.641], [2.317, 5.015, 1.17], [6.134, 7.543, 7.021], [2.868, 10.797, 3.384], [2.725, 2.76, 3.286], [6.013, 7.745, 9.883], [3.237, 1.506, 1.15], [7.092, 9.7, 0.541], [0.043, 7.238, 1.829], [2.03, 9.839, 1.436], [3.366, 7.037, 10.927], [8.011, 7.542, 1.406], [11.006, 10.39, 3.359], [0.524, 7.439, 9.856], [8.882, 2.374, 9.767], [3.518, 8.097, 5.216], [0.815, 7.666, 6.277], [2.061, 11.048, 8.544], [9.882, 5.406, 5.697], [3.197, 3.466, 6.647], [6.105, 2.861, 8.173], [7.538, 4.848, 6.584], [8.431, 7.459, 9.753], [0.499, 0.847, 10.646], [0.381, 2.747, 5.325], [9.418, 8.067, 4.529], [9.253, 0.251, 5.208], [6.25, 1.476, 0.016], [1.671, 5.429, 4.444], [1.882, 5.585, 8.652], [9.858, 5.169, 8.788], [3.363, 8.195, 8.246], [4.842, 5.443, 8.31], [0.595, 2.857, 8.235], [4.252, 10.104, 10.499], [6.968, 4.656, 10.478]]}}, "run_times": ["melt and quenches on learned NEPs in LAMMPS, and an anneal on PET-MAD-S 1.6, 6 runs (112 to 116 atoms): 5,391 to 7,233 s each on 4 vCPUs (AMD EPYC).", "r²SCAN+rVV10 relaxation in VASP, 6 runs (112 to 116 atoms): 354 to 1,349 s each on 16 vCPUs (AMD EPYC, Intel Xeon).", "r²SCAN response to a field in VASP, 3 runs (114 to 116 atoms): 943 to 1,948 s each on 16 vCPUs (AMD EPYC, Intel Xeon).", "r²SCAN response to a field in VASP (again, by damped steps, as the Born charges had missed their sum rule), 3 runs (114 to 116 atoms): 2,232 to 2,338 s each on 16 vCPUs (AMD EPYC, Intel Xeon).", "r²SCAN+rVV10 force constants in VASP, 3 runs (114 to 116 atoms): 457 to 836 s each on 16 vCPUs (AMD EPYC, Intel Xeon).", "r²SCAN+rVV10 elastic constants in VASP, 6 runs (112 to 116 atoms): 798 to 1,083 s each on 16 vCPUs (AMD EPYC, Intel Xeon).", "HSE06 levels in VASP, 4 runs (112 to 116 atoms): 91 to 680 s each on 16 vCPUs (AMD EPYC, Intel Xeon).", "r²SCAN optical spectrum in VASP, 4 runs (112 to 116 atoms): 309 to 811 s each on 16 vCPUs (AMD EPYC).", "r²SCAN response to a field in VASP, with no result: 99 s on 16 vCPUs (AMD EPYC)."]}